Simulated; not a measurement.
{"formula": "SrCuAs", "space_group": "P6_3/mmc", "property": "band gap under pressure", "method": {"name": "r²SCAN, from cells of slightly less and more volume with the shape and atoms relaxed, at 0 K", "program": "dft", "known_error": "In our tests of r²SCAN on nine mostly stiff crystals without moments, the gap's dE/d ln V was on average 1.0 eV from the measured one and its dE/dP 7 meV per GPa, though a soft crystal's error per GPa can be many times that."}, "caution": "Some of these results are doubtful; see the notes after them.", "structure": {"cell": {"a": 4.248, "c": 8.566}, "sites": [["Sr", "2a", 0, 0, 0], ["Cu", "2c", "1/3", "2/3", 0.25], ["As", "2d", "1/3", "2/3", 0.75]], "relaxed_in": "r²SCAN", "starting_structure": "a calculated one from the Materials Project"}, "values": {"gap_slope_with_pressure_meV_per_GPa": -3.8, "gap_slope_with_log_volume_eV": 0.23, "least_direct_gap_slope_with_log_volume_eV": -4.47, "hydrostatic_bulk_modulus_GPa": 62.3}, "ground_state": {"method": "r²SCAN", "program": "dft", "energy_above_hull_meV_per_atom": 0, "band_gap_eV": 0.11, "magnetic_order": "none"}, "notes_on_the_results": {"notes": ["With 1% less and more volume (steps of 0.01 in ln V), and the shape and atoms relaxed, the pressure changes by +0.64 and −0.61 GPa, which is a bulk modulus of 62.3 GPa. Each 1% of volume changes a by 0.25% and c by 0.49%.", "The r²SCAN gap changes by −2 meV when squeezed and by +2 meV when stretched, so dE/d ln V is 0.23 eV and dE/dP is −3.8 meV per GPa.", "The least direct gap changes by +45 meV when squeezed and by −45 meV when stretched, so its dE/d ln V is −4.47 eV and its dE/dP is 71.7 meV per GPa.", "A slope of under 1 eV in the volume is within the method's error, so even its sign is unsure.", "The remaining notes are on the crystal's structure and ground state.", "In r²SCAN, a gap as narrow as this crystal's is often half the real one, or less."]}, "run_times": {"this_property": ["r²SCAN relaxation in a fixed cell, 5 runs (6 atoms, 405 k-points, 1 step): 8 to 13 s each on 4 vCPUs, summing to 50 s.", "r²SCAN single point with band energies, 2 runs (6 atoms, 256 k-points, bands at 109 k-points): 14 to 15 s each on 4 vCPUs (AMD EPYC).", "Together these used 5.3 vCPU-minutes."]}}